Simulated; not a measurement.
{"formula": "Y4SbSe3", "space_group": "I4/mmm", "property": "Bader charges", "method": {"name": "r²SCAN+rVV10, with Bader's analysis of the density", "program": "our DFT code", "known_error": "In our tests on over 100 crystals, our DFT code's and VASP's mean charges of an element differed by 0.01 e in the median, and by about 0.3 e at most, in perchlorates, where our DFT code's match a calculation with all the electrons."}, "notes": ["A Bader charge is not an oxidation state: in a salt it's usually smaller, and in an alloy it also counts how the atoms share the space.", "Our own script averages the atoms' charges, and gives any maximum of the density on a bond between two like atoms of a non-metal or metalloid to those atoms.", "Electrons between the atoms, as in an electride, count as an atom's unless the density has a maximum there.", "The values leave out spin–orbit coupling."], "caution": "The crystal's structure or ground state is in some doubt; see the notes after the results.", "structure": {"cell": {"a": 5.868, "c": 11.709}, "sites": [["Y", "4c", 0, 0.5, 0], ["Y", "4e", 0, 0, 0.2551], ["Sb", "2a", 0, 0, 0], ["Se", "2b", 0, 0, 0.5], ["Se", "4d", 0, 0.5, 0.25]], "relaxed_in": "r²SCAN+rVV10", "starting_structure": "a calculated one, made by putting other elements into a structure from the Materials Project or the Crystallography Open Database and relaxing it with the learned potential PET-OMat"}, "values": {"mean_charges_e": {"Y": 1.7, "Sb": -1.94, "Se": -1.63}, "mean_basin_volumes_Å3": {"Y": 16.3, "Sb": 39.0, "Se": 32.4}}, "ground_state": {"method": "r²SCAN+rVV10", "program": "our DFT code", "energy_above_hull_meV_per_atom": 14, "magnetic_order": "none"}, "notes_on_the_results": {"notes": ["The remaining notes are on the crystal's structure and ground state.", "Another structure of this formula, one from Alexandria in space group Cmmm, lies 6 meV per atom below the crystal."]}, "run_times": {"this_property": ["Our DFT code, r²SCAN+rVV10 single point with Bader charges (8 atoms, 432 k-points): 25 s on 4 vCPUs (AMD EPYC)."]}}